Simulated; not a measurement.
{"formula": "Cu10Te4S13", "space_group": "Cm", "property": "point defect", "of": {"defect": "Nb on Te's site", "site": ["Te", "2a", 0.6991, 0, 0.4696]}, "method": {"name": "r²SCAN supercell at one k-point, searched from several starting structures in PBEsol, corrected for its size, and set against HSE06's band edges", "program": "VASP 6.6.1, with our DFT code for the band edges and the permittivity, and pydefect 0.10.1 for the correction"}, "notes": ["Only the nearest neighbours are listed, so longer bonds may be left out.", "The remaining notes are on the crystal's structure and ground state.", "r²SCAN puts Cu's and Ag's filled d levels too high, so such a compound's gap is typically 0.6 to 1.1 eV too narrow, and can close."], "caution": "Some of these results are doubtful; see the notes after them.", "values": {"host_band_gap_eV": 1.25, "stable_charges": [1, 0], "further_charges_may_be_stable": true, "transition_levels": [{"charges": "+1/0", "above_valence_band_eV": 1.11, "below_conduction_band_eV": 0.14}], "formation_energy_with_fermi_level_at_valence_band_top_eV": {"+1": 1.84, "0": 2.95}, "formation_energy_with_fermi_level_in_mid_gap_eV": 2.46, "growth_for_these_energies": {"favours_the_defect": "most", "chemical_potentials_from_elements_at_0_K_eV": {"Nb": -3.96, "Te": 0.0}, "in_equilibrium_with": ["the phases into which the crystal would decompose, in its place", "elemental S", "elemental Te", "solid CuS from our own calculations", "solid Cu₃NbS₄ from the Materials Project"]}, "unpaired_electrons": {"+1": 0, "0": 1}}, "structure": {"cell": {"a": 10.142, "b": 14.619, "c": 8.914, "beta": 124.49}, "sites": [["Cu", "2a", 0, 0, 0], ["Cu", "2a", 0.4311, 0, 0.9897], ["Cu", "4b", 0.0952, 0.3742, 0.7456], ["Cu", "4b", 0.2147, 0.2545, 0.4976], ["Cu", "4b", 0.3305, 0.1098, 0.2265], ["Cu", "4b", 0.3356, 0.3747, 0.2451], ["Te", "2a", 0.2112, 0, 0.5283], ["Te", "2a", 0.6991, 0, 0.4696], ["Te", "4b", 0.4698, 0.2646, 0.9831], ["S", "2a", 0.2286, 0, 0.02], ["S", "2a", 0.7419, 0, 0.7711], ["S", "2a", 0.9631, 0, 0.2229], ["S", "4b", 0.0781, 0.3867, 0.9921], ["S", "4b", 0.1995, 0.2363, 0.7438], ["S", "4b", 0.3419, 0.1263, 0.4807], ["S", "4b", 0.3693, 0.3747, 0.5203], ["S", "4b", 0.453, 0.2401, 0.2453]], "relaxed_in": "r²SCAN", "starting_structure": "a calculated one from the Open Quantum Materials Database"}, "ground_state": {"method": "r²SCAN", "program": "our DFT code", "energy_above_hull_meV_per_atom": 19, "magnetic_order": "none"}, "notes_on_the_results": {"notes": ["Charges from +1 to −1 were calculated, in a supercell of 54 atoms whose images lie 10.1 Å apart. There, at one mean-value k-point, away from Γ, VASP relaxed 15 defect structures with PBEsol, and then, with r²SCAN, the best at each charge that the defect held. A relaxation stops, often at its first step in the second functional, once it is predicted to gain under 4 meV more in the first or 8 meV in the second, and that gain is counted. One that runs out of steps may have up to 50 meV left. The size correction (after Kumagai and Oba) uses a static permittivity of 12.5 to 13.7 by axis. Of three sites it is on the one that is lowest at a charge of +1, by 0.27 and 0.41 eV in PBEsol. Its other charges were started only there, and on another site its levels may differ.", "Aligned by the mean electrostatic potential, HSE06's valence-band top lies 0.63 eV below r²SCAN's, and its conduction-band bottom 0.03 eV above r²SCAN's, whose gap is 0.58 eV with the supercell's settings. These values leave out spin–orbit coupling, which narrows the ground state's gap by 0.02 eV. Unless it is said below, a deep level stays put while those edges move, so its depth changes by that edge's shift.", "At a charge of 0 the electron has a wide orbital made of the band's own states, so that electron's energy is counted from the conduction-band bottom, and moves with it from r²SCAN to HSE06.", "At a charge of +1, it has 3 S at 2.26 to 2.33 Å, where Te had 3 S at 2.38 to 2.47 Å, and lies 0.5 Å off the site, and one S atom has moved 0.8 Å towards the defect's site. At a charge of 0, with one unpaired electron and 63% of the atoms' spin on one Nb, one Te and one S, it has 3 S at 2.27 to 2.34 Å, where Te had 3 S at 2.38 to 2.47 Å, and lies 0.4 Å off the site, and one S atom has moved 0.7 Å towards the defect's site.", "These energies put the crystal 19 meV per atom above its competing phases of other formulas, which is within the functional's error, so it is taken as level with them, which narrows the chemical potentials' range or fixes them.", "Where Nb has a partly filled d or f shell, its levels are less sure, since r²SCAN misplaces such a shell. At a charge of −1 the extra electrons spread widely from each of the search's usual starting structures that settled in PBEsol, whose conduction band lies too low. So four distorted starting structures were relaxed again at a k-point where that band lies 0.27 eV higher. The lowest structure that kept those electrons localised gave no such state back at the usual k-point, with its atoms held. A DX centre isn't ruled out.", "With the Fermi level at the valence-band top, the formation energy is 4.23 eV at a charge of −1. By these runs that charge is never stable, and in a larger cell the defect may not keep it."], "on_the_method": {"known_error": "Twenty donors' levels were 0.15 eV from measured ones on average, but the seven deeper than 0.1 eV were 0.4 off and the worst 1.4; formation energies were 0.5 eV off for Schottky and Frenkel pairs, nearly all in halides, and a like calculation of neutral oxygen vacancies was 0.8 eV off."}}, "run_times": {"this_property": ["Our DFT code, HSE06 single point with band energies (27 atoms, 3×3×3 k-mesh, bands at 5 k-points): 6.3 min on 32 vCPUs (AMD EPYC).", "Our DFT code, r²SCAN single point with band energies (27 atoms, 32 k-points, bands at 4 k-points): 13 s on 16 vCPUs (AMD EPYC).", "Our DFT code, r²SCAN DFPT Γ-point phonons, permittivity and Born charges with their ground state (27 atoms, 45 k-points, 135-point k-mesh for the density and further k-points of its own for the field's response): 14 min on 16 vCPUs (AMD EPYC).", "pydefect, finite-size charge corrections, 17 runs: 2 to 3 s each on 4 vCPUs (AMD EPYC), summing to 35 s.", "Its runs, timed or not, include those on the perfect crystal, and any on an element, but not those behind its hull of competing phases."]}}